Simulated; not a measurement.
{"formula": "C20H14F4I2N4O2", "space_group": "P-1", "property": "effective masses", "method": {"name": "r²SCAN+rVV10 without spin–orbit coupling or phonons, as the bare bands' conductivity masses, averaged over each edge's carriers at 300 K", "program": "The DFT code and BoltzTraP2 26.3.1"}, "notes": ["A carrier's mass is the harmonic mean over directions.", "The distance to the next band is the least at one k-point, among the states within 0.1 eV of the edge.", "A density-of-states mass gives the effective density of states at 300 K, and can lie under the conductivity mass where a band isn't parabolic.", "Spin–orbit coupling on its heavy atoms can change the masses markedly.", "Coordinates of k are in the reciprocal axes of the conventional cell.", "The remaining notes are on the crystal's structure and ground state.", "In a crystal of molecules, the gap in r²SCAN+rVV10 was typically 35 to 45% narrower than by G₀W₀ in our tests."], "values": {"electron_mass_mₑ": 3.3, "electron_masses_by_direction_mₑ": {"at 2° from a": 1.7, "at 4° from the normal to the ac plane": 3.6, "at 7° from the normal to the ab plane": 17}, "electron_density_of_states_mass_mₑ": 3.1, "effective_density_of_conduction_states_at_300_K_per_cm3": 1.4e+20, "conduction_bottom_at": "zone-boundary point k = (0, 0, 0.5)", "distance_to_the_next_conduction_band_eV": 0.1, "hole_mass_mₑ": 4.0, "hole_masses_by_direction_mₑ": {"along a": 1.9, "at 12° from the normal to the ab plane": 5.4, "at 13° from b": 23}, "hole_density_of_states_mass_mₑ": 3.6, "effective_density_of_valence_states_at_300_K_per_cm3": 1.7e+20, "valence_top_at": "zone-boundary point k = (0.5, 0, 0.5)", "distance_to_the_next_valence_band_eV": 0.22}, "structure": {"cell": {"a": 4.989, "b": 9.965, "c": 10.913, "alpha": 78.78, "beta": 79.46, "gamma": 84.09}, "sites": [["C", "2i", 0.0563, 0.4988, 0.43], ["C", "2i", 0.0666, 0.5283, 0.7683], ["C", "2i", 0.0776, 0.3896, 0.8527], ["C", "2i", 0.0902, 0.1478, 0.0207], ["C", "2i", 0.0866, 0.9421, 0.3941], ["C", "2i", 0.1233, 0.1121, 0.5138], ["C", "2i", 0.1241, 0.6424, 0.0422], ["C", "2i", 0.2132, 0.0556, 0.4056], ["C", "2i", 0.2938, 0.2917, 0.8322], ["C", "2i", 0.2996, 0.1692, 0.9175], ["H", "2i", 0.0881, 0.0536, 0.09], ["H", "2i", 0.136, 0.4196, 0.2122], ["H", "2i", 0.2142, 0.5914, 0.7882], ["H", "2i", 0.2982, 0.5696, 0.0237], ["H", "2i", 0.3298, 0.5271, 0.5911], ["H", "2i", 0.4553, 0.3125, 0.7512], ["H", "2i", 0.4646, 0.0911, 0.9045], ["O", "2i", 0.2984, 0.5154, 0.385], ["N", "2i", 0.1187, 0.7599, 0.9592], ["N", "2i", 0.1312, 0.5238, 0.6344], ["I", "2i", 0.49, 0.8554, 0.7425], ["F", "2i", 0.1594, 0.8841, 0.2908], ["F", "2i", 0.2412, 0.2194, 0.5326]], "relaxed_in": "r²SCAN+rVV10", "starting_structure": "a measured one from the Crystallography Open Database"}, "ground_state": {"method": "r²SCAN+rVV10", "program": "dft", "energy_above_hull_meV_per_atom": 325, "magnetic_order": "none"}, "notes_on_the_results": {"on_the_method": {"known_error": "We have no test on crystals of molecules or on bands as narrow as its electrons' and holes', whose masses depend strongly on the functional, and whose real carriers often hop as small polarons."}}, "run_times": {"this_property": ["r²SCAN+rVV10 single point with band energies, 4 runs (46 atoms, 20 k-points): from 36 s (bands at 289 k-points) to 2.3 min (bands at 320 k-points) on 16 vCPUs (Intel Xeon), summing to 5.1 min.", "BoltzTraP2, band interpolation and Boltzmann transport (46 atoms, 7 bands, 304 irreducible k-points): 3 s on 4 vCPUs (AMD EPYC).", "Together these used 82 vCPU-minutes."]}}